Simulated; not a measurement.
{"formula": "C10H18N2O5", "space_group": "P2_1", "property": "orbital make-up of the electronic states", "method": {"name": "r²SCAN+rVV10, with Löwdin's projections of the states", "program": "our DFT code", "known_error": "In our tests on 61 crystals, our DFT code and VASP agreed within 0.05 eV on a centre and 1 point on a share nine times in ten, but another choice of orbitals often changes a share by 10 to 60% of itself, and typically moves a centre by 0.1 eV, or by 0.3 for an early metal's d and 0.7 for a metal's p."}, "notes": ["Our DFT code projects the states on free atoms' orbitals, made orthogonal by Löwdin's method, and our own script averages over energy, so counts and shares are approximate.", "A shell's centre is the mean energy of the middle 80% of its filled states, over all its element's atoms, and its marks are the means around their 10% and 90% points. Its count includes its share of the bonds, so a formally empty shell has one too.", "What a shell has below the lowest energy that is counted, as in the 2s bands of N, O and F, is left out, so its count can be short.", "Energies are from the valence-band top, and states are counted down to −12 eV. A shell may have gaps between its marks, so its centre is a mean and needn't be a level. Weight in a distant band can pull a mark far out, and the centre too.", "The shares of the highest filled and the lowest empty state are means over any states that are degenerate with them. Those within 0.3 eV can differ, since a flatter band nearby can outweigh that state.", "The rest of the states lies in shells that aren't named, such as most elements' outer s, or in no orbital, as between the atoms.", "The remaining notes are on the crystal's structure and ground state.", "In a crystal of molecules, the gap in r²SCAN+rVV10 was typically 35 to 45% narrower than by G₀W₀ in our tests."], "structure": {"cell": {"a": 6.298, "b": 5.479, "c": 16.449, "beta": 97.9}, "sites": [["C", "2a", 0.0214, 0, 0.2062], ["C", "2a", 0.0393, 0.2629, 0.7544], ["C", "2a", 0.1408, 0.5747, 0.8674], ["C", "2a", 0.1762, 0.3863, 0.9358], ["C", "2a", 0.2221, 0.2483, 0.5257], ["C", "2a", 0.2576, 0.0596, 0.6671], ["C", "2a", 0.281, 0.4958, 0.0152], ["C", "2a", 0.3666, 0.1026, 0.5902], ["C", "2a", 0.4123, 0.7198, 0.3908], ["C", "2a", 0.4092, 0.9232, 0.7329], ["H", "2a", 0.0343, 0.1496, 0.2504], ["H", "2a", 0.0245, 0.3083, 0.9493], ["H", "2a", 0.0591, 0.1755, 0.516], ["H", "2a", 0.0859, 0.7469, 0.8907], ["H", "2a", 0.1197, 0.9397, 0.6497], ["H", "2a", 0.2132, 0.4387, 0.5449], ["H", "2a", 0.2473, 0.0164, 0.1229], ["H", "2a", 0.2778, 0.7778, 0.1856], ["H", "2a", 0.2597, 0.4412, 0.6963], ["H", "2a", 0.2852, 0.2457, 0.4671], ["H", "2a", 0.2922, 0.6153, 0.8451], ["H", "2a", 0.2734, 0.2323, 0.9203], ["H", "2a", 0.3052, 0.6094, 0.3477], ["H", "2a", 0.3568, 0.0579, 0.2203], ["H", "2a", 0.3392, 0.7376, 0.447], ["H", "2a", 0.4001, 0.4141, 0.1262], ["H", "2a", 0.3881, 0.919, 0.5663], ["H", "2a", 0.4229, 0.9028, 0.3652], ["O", "2a", 0.0399, 0.568, 0.2274], ["O", "2a", 0.3138, 0.7132, 0.0264], ["O", "2a", 0.3267, 0.3309, 0.074], ["O", "2a", 0.4517, 0.705, 0.7165], ["O", "2a", 0.4812, 0.0366, 0.797], ["N", "2a", 0.1769, 0.2818, 0.6993], ["N", "2a", 0.2385, 0.9605, 0.1818]], "relaxed_in": "r²SCAN+rVV10", "starting_structure": "a measured one from the Crystallography Open Database"}, "values": {"filled_shells": {"C 2p": {"electrons_per_atom": 2.6, "centre_eV": -4.56, "lower_mark_eV": -8.3, "upper_mark_eV": -2.1}, "H 1s": {"electrons_per_atom": 0.6, "centre_eV": -5.17, "lower_mark_eV": -9.9, "upper_mark_eV": -2.3}, "O 2p": {"electrons_per_atom": 4.7, "centre_eV": -2.93, "lower_mark_eV": -7.1, "upper_mark_eV": -0.3}, "N 2p": {"electrons_per_atom": 3.8, "centre_eV": -6.09, "lower_mark_eV": -9.2, "upper_mark_eV": -0.8}}, "shares_within_0.3_eV_of_the_valence_band_top_percent": {"O 2p": 61, "N 2p": 19, "C 2p": 14, "H 1s": 2, "the rest": 3}, "shares_within_0.3_eV_of_the_conduction_band_bottom_percent": {"C 2p": 49, "O 2p": 23, "H 1s": 9, "N 2p": 8, "the rest": 11}, "shares_of_the_highest_filled_state_percent": {"O 2p": 54, "N 2p": 25, "C 2p": 16, "H 1s": 2, "the rest": 3}, "shares_of_the_lowest_empty_state_percent": {"C 2p": 52, "O 2p": 22, "N 2p": 11, "H 1s": 5, "the rest": 9}}, "ground_state": {"method": "r²SCAN+rVV10", "program": "our DFT code", "energy_above_hull_meV_per_atom": 104, "magnetic_order": "none"}, "notes_on_the_results": {"notes": ["The remaining notes are on the crystal's structure and ground state.", "Its volume ends 5% smaller than in the measured structure from which it began. The calculation leaves out thermal and zero-point expansion."]}, "run_times": {"this_property": ["Our DFT code, r²SCAN+rVV10 single point with density of states (70 atoms, 60 k-points, 360-point k-mesh for the density of states): 2.1 min on 16 vCPUs (AMD EPYC)."]}}